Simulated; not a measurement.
{"property": "binding of a point defect to a dislocation", "host": "CdTe", "host_structure": "zinc-blende", "dislocation": "30° Shockley partial", "burgers_vector": "1/6⟨112⟩, 2.68 Å long", "line": "⟨110⟩", "glide_plane": "{111}", "core": "Cd core", "form": "glide set, unreconstructed", "defect": "Sn in place of Cd", "series": ["Substitutes for Cd, and its vacancy, at the 30° Shockley partial (Cd core) in CdTe, by defect", "Sn in place of Cd at the dislocations of CdTe, by dislocation"], "definition": "The defect's energy in the perfect crystal less that at its best place found at the core, each over the same cell without it, so that a positive value means attraction. The defect is defined by the atoms added and removed, and may take any shape. The main value has the Fermi level at the middle of each method's own gap, and on each side the charge that HSE06 makes stable there, among those found. The cores' own bands keep their filling.", "cell": "A periodic cell of 576 atoms, 18.5 Å long along the line, has two straight dislocations of opposite sign, joined by a ribbon of intrinsic stacking fault. Each lies 22 Å from the nearest other, and the cell was strained to cancel its mean stress, except along the line. The two cores are chemically unlike, and can carry opposite charges, which shifts each one's electrostatic potential. One dislocation takes the defect.", "method": "Plane-wave PAW DFT in our DFT code, at 0 K, with no vibrations or spin–orbit coupling. Every run has a cutoff of 330 eV (the middle of its fade, and below the program's default for many elements), with our DFT code's larger frozen core for Cd and Te, and Gaussian smearing of 0.01 eV. r²SCAN relaxed the structures, at its own lattice. The values in HSE06 and a dielectric-dependent r²SCAN hybrid (13.3% exact exchange, which is 1/ε∞ in r²SCAN) are single points on those. Each supercell's energy follows our DFT code's search for lower electronic states, magnetic ones included. The reference is a perfect supercell of 576 atoms with the same length along the line. Forces are under 0.02 eV/Å, at the k-point (¼, ¼, ¼). Charged cells have Kumagai and Oba's correction, with r²SCAN's static permittivity (a mean of 10.7), and the two cells are aligned by the potential at the atoms farthest from the cores. A charge counts only where our own test finds its carriers bound to the defect, and not spread through the cell or along a core. A carrier that only a hybrid's own relaxation would trap is missed.", "search": "At the core the learned potential PET-MAD made 56 relaxations, from unlike sites and from random leaps. At each charge of the main search another learned potential relaxed 36 starts. DFT relaxed 24 structures: the lowest of those and some sites picked for their strain or bonding, and at other charges its own lowest and some with a bond opened, and some for their likeness to the crystal's best. The perfect crystal was searched likewise, with 11 in DFT.", "known_errors": "This kind of calculation missed its small check against measurements. In Si, r²SCAN binds neutral O 44% and neutral B 90% more strongly than measured, and neutral Au 53% more weakly, though measurements average over sites. A weaker check of sites, mostly against images of nitride alloys, passed with 9 of 10: in eight cases in GaN, AlN and diamond (four from one experiment) r²SCAN puts the solute on the observed side of the core, as its size alone would, and in GaN it picks the dislocation that gathers more Al, but not the one that gathers more Mg. Binding energies in other hosts, and the charge levels, are unchecked. In 15 repeats, a cell with 1.8 times the atoms changed r²SCAN's binding by 0.025 eV (3%) on average, and by up to 0.08 eV (20%) for a charged dopant in GaAs. In 5, a longer line changed it by 0.016 eV (1%) on average. In 29 random cases, two searches from different seeds, one twice as wide and neither with exchanges of atoms, gave main values within 0.05 eV in 25. For a vacancy and an interstitial in SiC they differed by 0.6 and 0.7 eV (19 and 66%). In 6 cases the energy at some charge differed by over 0.1 eV, so the other charges and the levels are less sure. On 67 bindings in 14 semiconductors, r²SCAN in VASP differed by 0.024 eV (2%) on average, and at most by 0.18 eV (43%), for Cu in InP. That leaves out five in which VASP ended in another spin state, and those in which it gave no value. In 58 tests of r²SCAN, PBEsol and RPBE on small cells, these settings gave forces within 0.5% of those at 600 eV with the default cores.", "charge": {"at_the_core": 0, "in_the_perfect_crystal": 1}, "binding_energy_eV": {"r²SCAN": 0.92, "HSE06": 0.82, "dielectric-dependent r²SCAN hybrid": 0.91}, "by_charge": {"+2": {"r²SCAN at the core": "4 Te at 2.79–2.83 Å, 0.0 μB, but not stable while the clean core is neutral, so the core itself may hold these carriers", "r²SCAN in the perfect crystal": "4 Te at 2.81 Å, 0.0 μB"}, "+1": {"r²SCAN at the core": "4 Te at 2.90–2.97 Å, 1.0 μB, and metastable, as freeing carriers to a band gains 0.49 eV", "r²SCAN in the perfect crystal": "4 Te at 2.94 Å, 1.0 μB"}, "0": {"r²SCAN at the core": "3 Te + 1 Cd at 2.88–3.08 Å, 0.0 μB", "r²SCAN in the perfect crystal": "4 Te at 3.06 Å, 0.0 μB", "binding_eV": {"r²SCAN": 1.02, "HSE06": 0.95}}, "−1": {"r²SCAN at the core": "1 Cd + 3 Te at 2.87–3.17 Å, 1.0 μB, but not stable while the clean core is neutral, so the core itself may hold these carriers", "r²SCAN in the perfect crystal": "not calculated"}, "−2": {"r²SCAN at the core": "3 Te + 2 Cd at 2.92–3.62 Å, 0.0 μB, but not stable while the clean core is neutral, so the core itself may hold these carriers", "r²SCAN in the perfect crystal": "leaves electrons in a band"}}, "charge_levels": {"about": "Transitions between the charges that count, in eV above the perfect crystal's valence edge, so with no shallow, hydrogen-like ones. HSE06 has only the charges that r²SCAN makes stable, or nearly so, in or near its gap, at the core or in the crystal. The core's are given only within the window in which the clean core stays neutral, as judged by the clean array's bands and by opening or forming a bond to trap two carriers, with like trials of one.", "r²SCAN": {"crystal's_gap": 1.17, "in_the_perfect_crystal": {"+2/+1": 0.38, "+1/0": 0.69}, "window": [0.36, 1.12], "at_the_core": "none found", "binding_eV_with_the_Fermi_level_at_the_window's_ends": [0.67, 1.02]}, "HSE06": {"crystal's_gap": 1.52, "in_the_perfect_crystal": {"+2/+1": 0.66, "+1/0": 0.9}, "window": [0.38, 1.46], "at_the_core": "none found", "binding_eV_with_the_Fermi_level_at_the_window's_ends": [0.16, 0.95]}}, "by_place": {"about": "r²SCAN's binding at each unlike place that it relaxed, with the charge 0 there and in the perfect crystal.", "columns": ["x from the core's middle (Å)", "y", "the clean site's volume (% over the crystal's)", "nearest atoms", "binding (eV)"], "rows": [[0.0, 0.2, 15.4, "3 Te + 1 Cd at 2.88–3.08 Å", 1.02], [0.1, 0.2, 15.4, "3 Te + 1 Cd at 2.87–3.04 Å", 1.01], [3.6, 0.0, -1.5, "3 Te at 2.93–3.00 Å", 0.62], [-1.5, 3.8, -2.0, "4 Te at 2.98–3.19 Å", 0.04], [-11.4, -11.5, 0.0, "4 Te at 3.06–3.07 Å", 0.0, "between the dislocations"]]}, "structures_in_r²SCAN": {"about": "Of the main states. Atoms are given in Å from the guest, with z along the line, and at the core y normal to {111}. The crystal's nearest neighbours are 2.84 Å apart. A Löwdin charge depends on its basis, and suits only a comparison of the two places.", "clean_core": {"period_ang": 4.64, "in_9.27_ang_of_line": {"rings_of_3_4_5_or_7_atoms": {}, "atoms_without_their_four_usual_neighbours": {"Cd bonded to 3 Te": 2}}, "shortest_and_longest_bonds_ang": {"Cd–Te": [2.75, 2.91]}, "least_and_greatest_bond_angle_deg": [93, 125]}, "at_the_core": {"ang_from_the_core's_middle": 0.2, "side": "level with its middle", "clean_site's_Voronoi_volume_percent_over_the_crystal's": 15.4, "clean_site's_neighbours": {"Te": 3}, "nearest_atoms": "3 Te + 1 Cd at 2.88–3.08 Å", "ang_off_its_site": 1.15, "host_atoms_that_moved_over_0.3_bonds": 0, "Lowdin_charge_e": 0.02, "moment_added_to_the_cell_muB": 0.0, "atoms": ["Sn 0.00 0.00 0.00", "Te 2.47 -1.29 0.71", "Te 0.12 2.60 1.23", "Te -2.12 -1.19 1.63", "Cd -0.03 -0.04 -3.08", "Cd -3.72 -0.35 -0.65", "Cd -1.25 3.67 -1.05", "Te -2.47 -1.36 -3.02", "Cd 3.82 -0.39 -1.68", "Te 0.05 2.72 -3.41", "Cd 2.81 3.55 0.89", "Te -3.82 2.50 -0.89", "Cd 2.18 -4.17 0.19", "Te 2.32 -1.27 -3.99", "Cd 3.85 -0.22 3.03", "Te 4.02 2.46 -1.41", "Cd -1.94 -4.09 2.00", "Te -0.53 -4.98 -0.27"]}, "in_the_perfect_crystal": {"nearest_atoms": "4 Te at 2.94 Å", "ang_off_its_site": 0.01, "host_atoms_that_moved_over_0.3_bonds": 0, "Lowdin_charge_e": 0.29, "moment_added_to_the_cell_muB": 1.0, "guest's_Hirshfeld_moment_muB": 0.13, "charge_correction_eV": 0.06, "atoms": ["Sn 0.00 0.00 0.00", "Te 0.00 2.94 0.00", "Te 1.39 -0.97 2.40", "Te -2.78 -0.98 0.01", "Te 1.40 -0.98 -2.40", "Cd -0.03 0.03 -4.70", "Cd 1.34 -3.86 -2.32", "Cd -2.68 -3.86 0.00", "Cd 1.34 -3.86 2.32", "Cd -0.03 0.03 4.70", "Cd -4.06 0.03 -2.38", "Cd -1.37 3.82 -2.38", "Cd -1.37 3.82 2.38", "Cd -4.06 0.03 2.39", "Cd 4.10 0.03 2.32", "Cd 2.76 3.82 0.00", "Cd 4.10 0.03 -2.32"]}}, "run_times": ["r²SCAN relaxation of the host alone in the dipole's cell, with a search for lower electronic states, in our DFT code (576 atoms): 81 s on one H200.", "a search of a defect's sites and shapes, with the learned potential PET-MAD, 2 runs (576 atoms): 136 to 145 s each on 16 vCPUs (Intel Xeon).", "r²SCAN relaxation of the defect in the dipole's cell, with a search for lower electronic states, in our DFT code, 23 runs (576 atoms): 69 to 596 s each on one H100.", "relaxations with a learned potential, and not DFT, 8 runs (576 atoms): 6 to 11 s each on one shared H100.", "r²SCAN relaxation of the defect in the dipole's cell, with a search for lower electronic states, in our DFT code (576 atoms): 4,458 s on 60 vCPUs (AMD EPYC).", "r²SCAN relaxation of the host after the guest has left, in the dipole's cell, with a search for lower electronic states, in our DFT code, 3 runs (576 atoms): 81 to 103 s each on one H100.", "HSE06 single point of the defect in the dipole's cell, with a search for lower electronic states, in our DFT code, 4 runs (576 atoms): 179 to 188 s each on one H100.", "HSE06 single point of the host alone in the dipole's cell, with a search for lower electronic states, in our DFT code (576 atoms): 143 s on one H200.", "r²SCAN relaxation of carriers that the clean core traps, in the dipole's cell, with a search for lower electronic states, in our DFT code, 2 runs (576 atoms): 77 to 381 s each on one H200.", "r²SCAN relaxation of carriers that the clean core traps, in the dipole's cell, with a search for lower electronic states, in our DFT code, 4 runs (576 atoms): 81 to 231 s each on one H100.", "dielectric-dependent r²SCAN hybrid single point of the defect in the dipole's cell, with a search for lower electronic states, in our DFT code (576 atoms): 249 s on one H100.", "dielectric-dependent r²SCAN hybrid single point of the host alone in the dipole's cell, with a search for lower electronic states, in our DFT code (576 atoms): 204 s on one H200.", "r²SCAN relaxation of the host alone in the perfect supercell, with a search for lower electronic states, in our DFT code (576 atoms): 61 s on one H100.", "r²SCAN relaxation of the defect in the perfect supercell, with a search for lower electronic states, in our DFT code, 11 runs (576 atoms): 69 to 191 s each on one H100.", "HSE06 single point of the defect in the perfect supercell, with a search for lower electronic states, in our DFT code, 3 runs (576 atoms): 171 to 186 s each on one H100.", "HSE06 single point of the host alone in the perfect supercell, with a search for lower electronic states, in our DFT code (576 atoms): 135 s on one H200.", "dielectric-dependent r²SCAN hybrid single point of the defect in the perfect supercell, with a search for lower electronic states, in our DFT code (576 atoms): 253 s on one H100.", "dielectric-dependent r²SCAN hybrid single point of the host alone in the perfect supercell, with a search for lower electronic states, in our DFT code (576 atoms): 201 s on one H200."]}